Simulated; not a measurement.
{"step": "As• + H₂ → As–H + H", "site": "a dangling bond on As, backed by three Ga", "place": "1.3 Å into the GaAs from interface 1, the upper (110) face of GaAs under HfO₂", "stack": "HfO₂ on GaAs(110)", "series": ["a molecule that passivates one dangling bond and frees an H atom (at H101, a dangling bond on As, backed by three Ga) in a stack of HfO₂ on GaAs(110), by the molecule", "the step X• + H₂ → X–H + H (X is the site's own atom), at the dangling bonds in a stack of HfO₂ on GaAs(110)"], "model": "The clean cell has 217 atoms and is 11.3 × 12.0 Å in the plane. It repeats 16 Å of GaAs and 11 Å of amorphous HfO₂, with no vacuum. The cell is a periodic stack of 16 Å of GaAs(110), at its own r²SCAN lattice in the plane, and 11 Å of amorphous HfO₂, of about 9.7 g/cm³. The channel's two faces have 10 As–Hf, 10 Ga–O, 2 Ga–H and 2 As–H bonds. The film has just enough oxygen to close every shell. The learned potentials NEP89 and PET-MAD melted the film and cooled it over about 160 ps, with restraints that kept the faces' chosen bonds, the layers and a small dipole, and kept it from crystallising. It was chosen from several such quenches for a clean gap and a weak field in the channel, in r²SCAN. r²SCAN made and undid 12 defects in it, to let it settle, and relaxed its atoms and its period. A real interface has many local structures, and this is only one model. Its faces' As was allowed to bond to the film's metal but not to O, which sets a large dipole. One As atom there is threefold. In HSE06 the film's bands, and probably its defects' levels with them, lie 1.1 eV lower against the channel than on a cation-terminated (001) face, and the barrier for electrons is 1.0 eV in place of 2.1.", "method": "Plane-wave PAW DFT in our DFT code, with waves that fade out about a cutoff of 510 eV and end at 561, the one k-point (¼, ¼, ¼) and 0.01 eV of Gaussian smearing. A model of springs sketched routes for this step, with its possible partners and the sides from which they meet. A learned potential followed those, and proposed 2 routes. The meta-GGA r²SCAN took a single point at each one's top, and relaxed the ends of each, with all atoms free in a fixed lattice. It ran a climbing-image nudged elastic band of five inner images on 2 of them, and the one with about the lowest top is given, with a preference for the named bonds and for low ends. The screened hybrid HSE06 then relaxed that route's ends and band again. The values in the double range-separated hybrid HISS and the long-range corrected hybrid LC-ωPBE are single points on HSE06's structures. The values in r²SCAN+rVV10 and the GGA RPBE are single points on r²SCAN's structures. The periodic images of each stage's fitted dipole are removed by this study's own model of layered dielectrics. Every functional's start, top and end were solved with a search for lower electronic states. This is one step at one site of one model, and another mechanism can be lower. The energies have no vibrations, tunnelling or temperature.", "known_errors": "Against 10 measured activation energies of H₂'s reaction with dangling bonds and of the H's loss, with zero-point terms, HSE06 was 0.35 eV off on average (16% of their size). That missed our marks, but beat predicting no change between like cases. The others' mean misses were: HISS 0.36 eV (17%), r²SCAN 0.39 eV (18%). At the Si and Ge of a channel, its barriers counted from H₂ in the gas were on average 0.33 eV too low (21%), and its energies to free an H atom 0.48 eV too high (18%). Some of the measured barriers count from H₂ dissolved in the oxide, which could move that first error by 0.1 eV (6%) either way. Those are all in Si, SiGe, SiC or SiO₂, and no other material's, passivant's or step's energy was checked. In 162 cases drawn at random, a wider search from another seed found a top over 0.1 eV lower in r²SCAN for 11, by up to 1.05 eV (65% of its barrier). In 124 cases, VASP's r²SCAN barrier on the same structures differed by 0.01 eV on average (0.9%).", "notes": ["In HSE06 and r²SCAN the H that is given off ends bonded to As95 and Hf172, and not as a free atom.", "In HSE06 and r²SCAN the program warned that an end may lie above its minimum, which would make the barrier from it too low.", "In HSE06 the path dips at least 0.06 eV under its start on that side of the top, so the barrier from that dip is higher.", "In r²SCAN the path dips at least 0.07 eV under its start on that side of the top, so the barrier from that dip is higher.", "In r²SCAN another route's start, with the reactants placed otherwise, lies 0.19 eV under this one's, so the barrier from there is that much higher.", "In HSE06, HISS, LC-ωPBE, r²SCAN, r²SCAN+rVV10 and RPBE the start has a hole in the stack's own bands, or on atoms further from the site. Its energy then may depend on this thin cell, so no barrier or reaction energy uses it.", "In RPBE the top's final energy lies 0.05 eV under an end's, which stands for it."], "conventions": "The reaction energy is the end's less the start's. Each is this route's own local minimum, with the reactants or the products side by side, and their lowest form can lie well under it. Atoms keep their numbers in the clean stack, but for added ones and the site's own H, which follow those, and z runs across the layers. Each near atom is given in one periodic image, so a bond may cross the cell's edge. An IAO charge is an atom's charge in our DFT code's intrinsic atomic orbitals.", "bonds_in_HSE06": {"broken": ["As93–Hf131", "H218–H219"], "formed": ["As93–H218", "As95–H219"]}, "reverse_barrier_eV": {"HSE06": 0.11, "HISS": 0.15, "LC-ωPBE": 0.19, "r²SCAN": 0.01, "r²SCAN+rVV10": 0.01, "RPBE": 0.0}, "eV over the neutral passivated site alone and a free H atom": {"top": {"HSE06": -0.6, "HISS": -0.48, "LC-ωPBE": -0.32, "r²SCAN": -0.87, "r²SCAN+rVV10": -0.94, "RPBE": -0.67}, "end": {"HSE06": -0.7, "HISS": -0.63, "LC-ωPBE": -0.51, "r²SCAN": -0.88, "r²SCAN+rVV10": -0.95, "RPBE": -0.67}}, "paths": {"HSE06": {"distance_along_it_angstrom": [0.0, 1.38, 3.21, 4.38, 5.66, 7.28, 8.94], "uncorrected_energy_eV": [0.0, 0.0, -0.06, 0.34, 0.4, 0.67, 0.53], "lengths_angstrom": {"As93–Hf131": [2.93, 2.96, 2.94, 3.23, 3.65, 3.57, 3.49], "As93–H218": [2.53, 2.41, 2.39, 2.03, 1.5, 1.51, 1.51], "As95–H219": [2.46, 2.81, 4.23, 4.25, 3.9, 2.46, 1.7], "H218–H219": [0.76, 0.76, 0.76, 0.81, 1.84, 2.39, 3.09]}}, "r²SCAN": {"distance_along_it_angstrom": [0.0, 1.28, 3.18, 4.29, 5.6, 7.27, 8.78], "uncorrected_energy_eV": [0.0, -0.03, -0.07, 0.26, 0.41, 0.69, 0.66], "lengths_angstrom": {"As93–Hf131": [2.94, 2.97, 2.95, 3.23, 3.63, 3.55, 3.48], "As93–H218": [2.54, 2.43, 2.39, 2.01, 1.5, 1.51, 1.51], "As95–H219": [2.45, 2.72, 4.15, 4.24, 3.81, 2.3, 1.71], "H218–H219": [0.76, 0.76, 0.76, 0.82, 1.85, 2.48, 3.06]}}}, "hydrogen's_vibrations_in_r²SCAN": {"moving_atoms_with_all_others_held": ["H218", "H219"], "harmonic_modes_per_cm": {"start": [247, 366, 548, 695, 824, 4095], "top": ["151i", 534, 541, 685, 1334, 2208], "end": [526, 540, 579, 717, 1237, 2185]}, "zero_point_energy_to_add_eV": {"barrier": {"H": -0.091, "D": -0.065}, "reverse_barrier": {"H": -0.03, "D": -0.021}, "reaction_energy": {"H": -0.061, "D": -0.043}}}, "rates": {"about": "Estimates as (kT/h) exp(−barrier/kT), with any zero-point term above, and with no entropy or tunnelling. They are for atoms that already lie as at that end, so the supply of a reactant isn't in them. A barrier under 0.15 eV has none, nor has a path with no top between its ends, or an end that is held or that lies over a dip. The isotope ratio is from the harmonic partition functions of the modes above. An error of 0.1 eV is a factor of 18 at 125 °C, and of 6 at 400 °C.", "reverse at 125 °C": {"log10_per_second": {"LC-ωPBE": 10.9}, "rate_over_that_with_D_for_every_moving_H": 1.5}, "reverse at 400 °C": {"log10_per_second": {"LC-ωPBE": 11.9}, "rate_over_that_with_D_for_every_moving_H": 1.4}}, "electrons_in_HSE06": {"gap of GaAs, eV": 1.25, "start": {"iao_charges": {"H218": 0.02, "H219": 0.02, "As93": -0.31}, "hirshfeld_spins": {"As87": 0.05, "As83": 0.04, "As86": 0.04, "As95": 0.04}}, "top": {"iao_charges": {"H218": 0.01, "H219": -0.29, "As93": -0.03}, "hirshfeld_spins": {"As95": 0.26, "As74": 0.07, "H219": 0.06, "Ga90": 0.06}, "localised orbitals over the valence edge of GaAs": [{"eV": -0.28, "spin": "down", "filling": 0.0, "largest_shares": {"As95": 0.22, "H219": 0.08, "Ga90": 0.07, "As74": 0.07}}]}, "end": {"iao_charges": {"H218": 0.0, "H219": -0.13, "As93": -0.05}, "hirshfeld_spins": {"Ga90": 0.2, "As95": 0.19, "H219": 0.14, "Hf172": 0.11}, "localised orbitals over the valence edge of GaAs": [{"eV": 0.17, "spin": "up", "filling": 1.0, "largest_shares": {"Ga90": 0.19, "As95": 0.18, "H219": 0.17, "As74": 0.09}}, {"eV": 1.33, "spin": "down", "filling": 0.0, "largest_shares": {"Ga90": 0.2, "H219": 0.16, "As95": 0.15, "As74": 0.08}}]}}, "ends_in_HSE06": {"start": [{"atom": "H218", "bonds_angstrom": {"H219": 0.757}}, {"atom": "H219", "bonds_angstrom": {"H218": 0.757, "Hf172": 2.382}, "bond_angles_degrees": [84.7]}, {"atom": "As93", "bonds_angstrom": {"Ga88": 2.423, "Ga85": 2.453, "Ga82": 2.473, "Hf131": 2.932}, "bond_angles_degrees": [85.5, 96.8, 102.6, 104.2, 116.9, 151.0]}], "end": [{"atom": "H218", "bonds_angstrom": {"As93": 1.511}}, {"atom": "H219", "bonds_angstrom": {"As95": 1.702, "Hf172": 2.225}, "bond_angles_degrees": [144.2]}, {"atom": "As93", "bonds_angstrom": {"H218": 1.511, "Ga88": 2.426, "Ga82": 2.473, "Ga85": 2.506}, "bond_angles_degrees": [99.0, 102.9, 109.6, 109.9, 114.1, 119.0]}]}, "near_atoms_in_HSE06_angstrom": {"start": {"H219": [-0.24, -0.24, -0.21], "Hf172": [-1.43, -0.52, 1.84], "H218": [-0.13, 0.47, 0.04], "As95": [1.29, -2.02, -0.92], "O102": [-2.41, -0.68, 0.14], "O171": [-0.13, 1.18, 2.2], "Ga88": [2.53, 0.11, -0.96], "O122": [0.31, -1.51, 2.24], "As93": [1.37, 2.23, -0.97], "O98": [2.81, 0.47, 0.96], "O135": [-2.78, 1.06, 1.88], "Ga94": [-3.05, -0.16, -1.58], "As79": [-1.34, 0.03, -3.22], "Hf131": [1.7, 2.16, 1.95], "Ga84": [-0.06, -2.07, -2.99], "Hf182": [-1.74, 2.74, 2.11], "Ga82": [-0.05, 2.14, -2.99], "Hf208": [1.57, -3.11, 1.8], "O173": [0.34, 3.68, 1.85], "H103": [-2.08, -3.7, 0.21], "O100": [-1.65, 3.99, 0.44], "Ga85": [2.73, 4.24, -1.36], "Hf179": [-0.34, 5.47, 1.22], "As92": [1.06, -6.0, -1.12]}, "top, those over 0.1 Å from the start": {"H219": [0.0, 0.0, 0.0], "Hf172": [-1.08, -0.36, 1.53], "H218": [0.36, 2.35, -0.23], "As95": [1.21, -1.95, -0.89], "O102": [-2.4, -0.82, 0.16], "O171": [-0.02, 1.31, 2.24], "Ga88": [2.48, 0.13, -0.84], "O122": [0.41, -1.52, 2.3], "As93": [1.35, 2.21, -1.35], "O98": [2.82, 0.61, 0.99], "O135": [-2.64, 1.06, 1.75], "Hf131": [1.8, 2.28, 2.19], "Ga82": [-0.19, 2.1, -3.26], "O173": [0.46, 3.75, 1.76], "Ga85": [2.66, 4.3, -1.42]}, "end, those over 0.1 Å from the start": {"H219": [-0.03, -0.78, -0.02], "Hf172": [-1.34, -0.51, 1.76], "H218": [0.31, 2.29, -0.23], "As95": [1.06, -1.83, -0.79], "O102": [-2.38, -0.54, 0.09], "As93": [1.34, 2.23, -1.34], "O98": [2.79, 0.62, 0.98], "Ga94": [-3.09, -0.06, -1.61], "As79": [-1.43, 0.04, -3.29], "Hf131": [1.75, 2.21, 2.12], "Ga82": [-0.2, 2.14, -3.28], "Ga85": [2.65, 4.36, -1.39], "As92": [0.97, -5.94, -1.13]}}, "other_routes_in_r²SCAN": ["Its top lies 0.39 eV over the given one's."], "run_times": ["r²SCAN relaxation in our DFT code (217 atoms): 143 s on 16 vCPUs (AMD EPYC).", "r²SCAN single point with a search for lower states in our DFT code, 5 runs (216 to 218 atoms): 236 to 788 s each on 32 vCPUs (AMD EPYC, Intel Xeon).", "sketches of the reaction's routes from a model of springs: 3 s on 2 vCPUs (AMD EPYC).", "searches for saddles and their ends with a learned potential, and not DFT (218 atoms): 20 s on one shared H100.", "r²SCAN single point in our DFT code, 2 runs (218 atoms): 101 to 257 s each on 32 vCPUs (Intel Xeon).", "r²SCAN relaxation of a reaction's end in our DFT code, 5 runs (216 to 218 atoms): 170 to 473 s each on 32 vCPUs (AMD EPYC, Intel Xeon).", "r²SCAN elastic band in our DFT code, 2 runs (218 atoms): 4,677 to 7,706 s each on 32 vCPUs (Intel Xeon).", "HSE06 relaxation in our DFT code (217 atoms): 416 s on 32 vCPUs (AMD EPYC).", "HSE06 single point with a search for lower states in our DFT code, 2 runs (216 to 217 atoms): 73 to 85 s each on one H100.", "HSE06 relaxation of a reaction's end in our DFT code, 2 runs (218 atoms): 33 to 45 s each on one H100.", "HSE06 elastic band in our DFT code (218 atoms): 794 s on one H100.", "HSE06 single point with a search for lower states in our DFT code, 3 runs (218 atoms): 1,390 to 2,658 s each on 60 vCPUs (AMD EPYC, Intel Xeon).", "HSE06 relaxation of a reaction's end in our DFT code (216 atoms): 3,303 s on 32 vCPUs (AMD EPYC 9755).", "HISS single point with a search for lower states in our DFT code, 4 runs (216 to 218 atoms): 1,539 to 5,017 s each on 60 vCPUs (AMD EPYC, Intel Xeon).", "HISS single point with a search for lower states in our DFT code (217 atoms): 97 s on one H200.", "RPBE single point with a search for lower states in our DFT code, 4 runs (217 to 218 atoms): 167 to 580 s each on 32 vCPUs (AMD EPYC, Intel Xeon).", "RPBE single point with a search for lower states in our DFT code (216 atoms): 20 s on one H100.", "r²SCAN+rVV10 single point with a search for lower states in our DFT code, 4 runs (217 to 218 atoms): 193 to 1,000 s each on 32 vCPUs (AMD EPYC, Intel Xeon).", "r²SCAN+rVV10 single point with a search for lower states in our DFT code (216 atoms): 26 s on one H100.", "LC-ωPBE single point with a search for lower states in our DFT code, 4 runs (216 to 218 atoms): 5,173 to 7,401 s each on 60 vCPUs (Intel Xeon).", "LC-ωPBE single point with a search for lower states in our DFT code (217 atoms): 142 s on one H200.", "r²SCAN displacements of hydrogen in our DFT code, 3 runs (218 atoms): 844 to 1,687 s each on 32 vCPUs (AMD EPYC, Intel Xeon)."]}